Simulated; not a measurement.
{"step": "MoO2(acac)2* → MoO2(acac)* + acac*", "covered_by": "B*, 42 in the cell, or 24.0 a nm²", "abbreviations": {"acac": "acetylacetonate, C5H7O2"}, "face": "Mo(110)", "about": "Part of a network of reactions for the thermal atomic layer deposition of Mo on itself. The slab was cut from the crystal at rev-vdW-DF2's lattice (a = 3.149 Å), and is 6.7 Å thick, with its lowest 50% of atoms held. In rev-vdW-DF2's tests of this slab with Cl, CO and an adatom, a finer k-mesh than the energies' moved an energy of adsorption by up to 0.03 eV (1.5%), a wider cell (where the site was the same) by 0.02 eV (0.8%), and more held layers by 0.02 eV (0.9%), where the percentages are of those energies' mean size. ", "method": "Plane-wave PAW DFT in our DFT code. rev-vdW-DF2 made the structures and vibrations, from starts that learned potentials proposed, and r²SCAN+rVV10, optB88-vdW and RPBE are single points on those structures. optB88-vdW is close kin to rev-vdW-DF2, so their agreement shows little. RPBE has no dispersion, so it binds large fragments too weakly, to the slab and to each other. A star marks what is adsorbed. Energies are electronic, with no zero-point energy unless they say so. PET-MAD ran with D3 dispersion. The slab is Mo100, with its lowest 50 atoms held, in a cell of 1.75 nm² by 30 Å, with a dipole correction. Its k-mesh is 2×2 shifted for structures and 3×3 for energies, which are extrapolated from a Gaussian smearing of 0.2 eV. Each energy had a search for lower electronic states. rev-vdW-DF2's also tested for a magnet, and the other methods have spin only where it found one. In a bond or a structure the slab's atoms are marked (s) and the layer's (l), and z is from the slab's highest atom under the layer alone. Atoms count as bonded within 1.22 times the sum of their covalent radii plus 0.1 Å, and hollows of different stacking aren't told apart. Wavenumbers are with the slab held still, so by the reduced mass the stretch of a bond to one of its atoms is too low, by up to about half where that atom is much the lighter. The layer is held still too, so the stretch of a heavy atom's bond to one of its light atoms can be several times too low. The layer serves as the surface. Its atoms stay near their places in the lowest arrangement found in which all touch the slab, and none of the slab's moves by over about 1.8 Å. Each energy is taken against that layer alone. Whatever the equation names is added to the whole layer. Whether such a layer would form, or last at a process's temperature, isn't tested here. Each reactant and product is at its lowest found, in a cell of its own with the whole layer. But MoO2(acac)2* was sought by landing the free molecule, so a lower form may lie behind a barrier. A path may pass through such a form, and the values still count from the given one.", "the_layer_alone_in_rev-vdW-DF2": {"copies_by_their_bonds": {"B to 3 Mo": 34, "B to 4 Mo": 5, "B to 1 Mo": 3}, "contacts_of_bonding_length_between_copies": {"B–B": 69}}, "search": "The learned potential PET-MAD began 32 scans, and refined the lowest. DFT tried 2 of its lowest paths, and a lower one may exist. Moves between sites are taken to be faster than the step.", "known_errors": ["Against 15 barriers of small molecules on Ru, Rh, Ir and NiAl, derived from measurements (three are those of functionals that match molecular beams, one of them RPBE), the mean absolute error was 0.41 eV (46% of the mean size) in rev-vdW-DF2, 0.50 (55%) in r²SCAN+rVV10, 0.35 (39%) in optB88-vdW and 0.16 (18%) in RPBE. On average rev-vdW-DF2 put the 7 from the gas 0.56 eV (77%) too low, the 5 splittings on the surface 0.29 eV (31%) too low and the 3 recombinations 0.28 eV (22%) too high. In rev-vdW-DF2, 29 differences between them of over 0.2 eV (0.87 on average) were 58% off, and 86% had the right sign. So rev-vdW-DF2 missed our pass mark (0.2 eV and 25%, with differences under 50% off and 85% right in sign). RPBE met it. Trends between faces are barely tested. No measured case had a halogen, a precursor or a large ligand, or was on Mo or a silicide.", "In all 26 whole reactions that were checked against tabulated enthalpies (of metal halides, carbonyls and RuO₄), all four methods put the way from the gaseous precursor to the film too far uphill, by a mean 1.6 to 1.9 eV a molecule (47% to 57% of the mean size). Their spread doesn't show this error, and how it's shared among the steps is unknown.", "That check is of clean faces. Among spectators only two values were checked, water's binding among O on Ru and CO's barrier to burning among O on Rh (with 0.44 of a layer, against the measured 0.5), and the mean absolute error was 0.18 eV (20% of the mean size) in rev-vdW-DF2, 0.33 (37%) in r²SCAN+rVV10, 0.18 (21%) in optB88-vdW and 0.27 (30%) in RPBE. These are too few for a pass.", "A lower arrangement may exist. A fragment that is no step's reactant has seldom had such a start.", "Of 161 random states and tops on covered faces, a search twice as long from another seed found one lower by over 0.1 eV for 29 (18%), by 1.12 eV at most, and only a higher one for 25. It found one for 1 of the 2 that had none.", "In 14 random cases with no spin in the narrower cells, VASP's r²SCAN+rVV10 gave the saddles' heights over their two ends within 0.008 eV of this program's on average (1.0% of their mean size), and 0.04 eV at worst."], "outcome": "The top is a saddle that was converged on DFT's forces, with a negative curvature along its mode. DFT relaxations from its two sides gave the structures before and after it. Those could stop at 0.05 eV/Å, so either may be a shelf and no true minimum. The saddle's mode hardly changes the reacting Mo–O distance, so it's mainly another motion, such as a turn, a slide or an approach to the slab.", "top_above_the_reactants_eV": {"covered": {"rev-vdW-DF2": 1.21, "r²SCAN+rVV10": 1.21, "optB88-vdW": 1.21, "RPBE": 1.43, "range": "0.22 eV, 17% of their mean size (0.00 eV without RPBE)"}}, "top_above_the_free_molecule_eV": {"covered": {"rev-vdW-DF2": -1.76, "r²SCAN+rVV10": -2.0, "optB88-vdW": -1.95, "RPBE": 0.21, "range": "2.21 eV, 149% of their mean size (0.24 eV without RPBE)", "signs": "differ, but only by RPBE's"}, "clean": {"rev-vdW-DF2": -5.96, "r²SCAN+rVV10": -6.57, "optB88-vdW": -5.92, "RPBE": -2.52}}, "rise_of_the_top_from_the_clean_face_eV": {"rev-vdW-DF2": 4.19, "r²SCAN+rVV10": 4.58, "optB88-vdW": 3.97, "RPBE": 2.73, "range": "1.85 eV, 48% of their mean size (0.61 eV without RPBE)", "signs": "agree"}, "rates": {"about": "By transition-state theory, at kT/h over the highest in free energy of the top and the two sides, with no tunnelling, diffusion or count of equivalent paths. Where two fragments meet, a constant is per site, and is to be multiplied by both coverages. The adsorbate's atoms vibrate harmonically on a rigid slab, with imaginary modes and those under 50 cm⁻¹ raised to that, which understates the entropy of what is loosely bound. They leave out the layer's own vibrations and the entropy of its arrangements. The products apart have no energy here, so no rise to them is counted.", "°C": [200, 300, 400], "forward": {"rev-vdW-DF2_zero_point_change_to_the_top_eV": -0.03, "rev-vdW-DF2_prefactor_over_the_top_at_300_°C_per_s": "1.6e+13", "log10_rate_constant_per_s": {"rev-vdW-DF2": [0.5, 2.8, 4.4], "r²SCAN+rVV10": [0.6, 2.8, 4.4], "optB88-vdW": [0.6, 2.8, 4.4], "RPBE": [-1.8, 0.9, 2.8], "range": [2.4, 1.9, 1.6], "range_without_RPBE": [0.1, 0.0, 0.0]}}, "from_the_gas": {"about": "Of an ideal gas that is trapped at every collision, and then either leaves or takes this step, on 15 sites a nm².", "collisions_per_site_and_s_at_10_Pa": [4500.0, 4100.0, 3700.0], "log10_chance_per_collision": {"rev-vdW-DF2": [0.0, 0.0, 0.0], "r²SCAN+rVV10": [0.0, 0.0, 0.0], "optB88-vdW": [0.0, 0.0, 0.0], "RPBE": [-10.3, -9.7, -9.3], "range": [10.3, 9.7, 9.3], "range_without_RPBE": [0.0, 0.0, 0.0]}}}, "in_rev-vdW-DF2": {"apart": {"MoO2(acac)2*": "C to 1 B; O to 1 B"}, "along_the_path": {"before": {"eV_against_the_top_on_the_structures_mesh": -1.12, "parting_Mo1–O7_Å": 2.31, "bonded": "C to 1 B; O to 1 B"}, "top": {"eV_against_the_top_on_the_structures_mesh": 0.0, "parting_Mo1–O7_Å": 2.28, "bonded": "C to 1 B; O to 1 B"}, "after": {"eV_against_the_top_on_the_structures_mesh": -0.78, "parting_Mo1–O7_Å": 3.88, "bonded": "Mo to 2 B; C to 1 B; O to 1 B"}}, "at_the_top": {"bonds_to_the_slab_Å": {"C8–B(l)": [1.67], "O30–B(l)": [1.38]}, "own_bonds_Å": {"C2–C6": 1.5, "Mo1–O7": 2.28, "C6–O7": 1.24, "C6–C8": 1.48, "C8–C10": 1.52, "C10–C11": 1.51, "C10–O15": 1.22, "C16–C20": 1.5, "Mo1–O21": 2.09, "C20–O21": 1.28, "C20–C22": 1.4, "C22–C24": 1.4, "C24–C25": 1.5, "Mo1–O29": 2.03, "C24–O29": 1.3, "Mo1–O30": 1.85, "Mo1–O31": 1.68}, "bader_charge_e": -0.76, "bader_charges_e": {"Mo1": 2.35, "C2": -0.01, "C6": 0.9, "O7": -1.16, "C8": -0.47, "C10": 0.98, "C11": -0.01, "O15": -1.11, "C16": 0.02, "C20": 0.76, "O21": -1.1, "C22": -0.03, "C24": 0.71, "C25": 0.01, "O29": -1.11, "O30": -1.28, "O31": -0.71}, "work_function_eV": {"the_layer_alone": 5.47, "with_it": 4.0}, "moment_of_the_cell_μB": 0.85, "wavenumbers_cm-1": "68i 32 46 54 63 66 78 85 95 112 118 124 128 131 138 142 166 169 172 190 213 223 244 249 263 272 291 322 338 363 408 443 456 513 533 546 567 637 643 658 684 776 831 840 885 935 939 958 963 973 991 1000 1006 1008 1015 1018 1056 1129 1171 1182 1268 1317 1333 1338 1342 1347 1354 1399 1403 1405 1413 1417 1419 1422 1428 1512 1534 1591 1687 2931 2931 2933 2955 2962 2986 2989 2990 3010 3050 3053 3056 3059 3119", "structure_Å": "Mo1 0.00 0.00 4.04; C2 3.72 2.65 4.77; H3 4.58 2.90 4.13; H4 2.97 3.44 4.72; H5 4.10 2.56 5.80; C6 3.13 1.33 4.36; O7 1.89 1.25 4.25; C8 4.07 0.23 4.05; H9 5.07 0.47 4.45; C10 3.66 -1.16 4.51; C11 4.82 -2.10 4.77; H12 5.27 -1.83 5.75; H13 5.60 -1.99 4.01; H14 4.46 -3.13 4.81; O15 2.50 -1.50 4.67; C16 0.95 0.99 8.21; H17 0.44 0.14 8.69; H18 2.01 0.70 8.12; H19 0.86 1.88 8.84; C20 0.38 1.20 6.84; O21 0.41 0.17 6.08; C22 -0.16 2.44 6.47; H23 -0.15 3.24 7.21; C24 -0.77 2.69 5.24; C25 -1.41 4.00 4.95; H26 -1.34 4.70 5.79; H27 -0.94 4.45 4.05; H28 -2.47 3.85 4.68; O29 -0.84 1.82 4.28; O30 0.82 -0.72 2.54; O31 -1.19 -1.11 4.44; B(l) 4.27 0.23 2.40; B(l) 1.37 -1.14 1.34"}}, "notes": ["MoO2(acac)2* is bound differently on the clean face (Mo to 4 Mo; C to 1 Mo (×2); C to 3 Mo; H to 1 Mo; O to 1 Mo; O to 3 Mo (×2)), so the two faces' values are of unlike states.", "MoO2(acac)2* is taken as it lands from the gas, with no full bond from its Mo to the slab. A form with one may be much lower, and may be the one in which it lands on another face.", "The two faces' tops are bound in unlike ways, so their difference includes a change of path."], "doubts": ["Some of these results are doubtful; see the notes after them."], "notes_on_the_results": {"doubts": ["In MoO2(acac)2* one Mo–O bond is 2.27 Å, against another's 1.68, so that ligand has nearly left.", "In rev-vdW-DF2 1 of 4 starts of MoO2(acac)2* on the clean face didn't stay as they were. The lowest of those became MoO(acac)2* + O*, 0.04 eV below the given state, which may be short-lived."]}, "run_times": ["a search for a fragment's layers with the learned potential PET-MAD (142 atoms): 2,885 s on 16 vCPUs (AMD EPYC).", "anneals by molecular dynamics, and relaxations with a learned potential, and not DFT (142 atoms): 61 s on one shared H100.", "relaxations with a learned potential, and not DFT (142 atoms): 2 s on one shared H100.", "rev-vdW-DF2 relaxation of a slab in our DFT code, 4 runs (142 atoms): 243 to 473 s each on 16 vCPUs (AMD EPYC).", "rev-vdW-DF2 single point on a slab in our DFT code, with a search for lower electronic states, 2 runs (142 atoms): 94 to 507 s each on 16 vCPUs (AMD EPYC).", "a search for a fragment's poses with the learned potential PET-MAD (173 atoms): 2,601 s on 16 vCPUs (AMD EPYC).", "a search for a step's saddles with the learned potential PET-MAD (173 atoms): 3,971 s on 16 vCPUs (Intel Xeon).", "a run of our DFT code that needed more memory, 2 runs (142 to 173 atoms): 271 to 9,135 s each on 16 vCPUs (AMD EPYC).", "rev-vdW-DF2 search for a saddle and its ends in our DFT code, with the learned potential PET-MAD choosing the steps (173 atoms): 5,215 s on 32 vCPUs (AMD EPYC).", "rev-vdW-DF2 single point on a slab in our DFT code, with a search for lower electronic states, 2 runs (142 to 173 atoms): 409 to 447 s each on 32 vCPUs (AMD EPYC).", "r²SCAN+rVV10 single point on a slab in our DFT code, with a search for lower electronic states (142 atoms): 440 s on 16 vCPUs (AMD EPYC).", "optB88-vdW single point on a slab in our DFT code, with a search for lower electronic states (142 atoms): 183 s on 16 vCPUs (AMD EPYC).", "RPBE single point on a slab in our DFT code, with a search for lower electronic states (142 atoms): 192 s on 16 vCPUs (AMD EPYC).", "r²SCAN+rVV10 single point on a slab in our DFT code, with a search for lower electronic states (173 atoms): 452 s on 32 vCPUs (AMD EPYC).", "optB88-vdW single point on a slab in our DFT code, with a search for lower electronic states (173 atoms): 456 s on 32 vCPUs (AMD EPYC).", "RPBE single point on a slab in our DFT code, with a search for lower electronic states (173 atoms): 296 s on 32 vCPUs (AMD EPYC).", "rev-vdW-DF2 force constants of an adsorbate by finite differences in our DFT code, 6 runs (173 atoms): 3,431 to 11,833 s each on 16 vCPUs (AMD EPYC, Intel Xeon)."]}